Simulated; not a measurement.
{"formula": "La6OsCl10", "space_group": "P-1", "property": "refractive index and optical absorption", "method": {"name": "r²SCAN+rVV10 by independent particles, moved to HSE06's gap, without excitons, local fields, phonons or spin–orbit coupling", "program": "dft"}, "notes": ["The onsets share the error of HSE06's gap. In our tests on 13 compounds of Ru, Rh or Os without moments, to which it gave under 2.3 eV, HSE06's gap was always wider than the measured one, by 0.35 eV on average.", "Coordinates of k are in the reciprocal axes of the conventional cell."], "caution": "Some of these results are doubtful; see the notes after them.", "structure": {"cell": {"a": 7.439, "b": 9.485, "c": 9.232, "alpha": 120.12, "beta": 98.58, "gamma": 107.84}, "sites": [["La", "2i", -0.0162, 0.6257, 0.8198], ["La", "2i", 0.1602, 0.0661, 0.7625], ["La", "2i", 0.372, 0.1631, 0.2365], ["Os", "1a", 0, 0, 0], ["Cl", "2i", 0.1533, 0.4099, 0.9119], ["Cl", "2i", 0.1665, 0.7086, 0.5796], ["Cl", "2i", 0.2379, 0.0197, 0.4375], ["Cl", "2i", 0.4493, 0.5247, 0.3321], ["Cl", "2i", 0.4315, 0.8276, 0.0299]], "relaxed_in": "r²SCAN+rVV10", "starting_structure": "a guess, made by putting other elements into another crystal's structure, and relaxing or resizing it with learned potentials"}, "values": {"refractive_index_at_long_wavelengths": 2.68, "electronic_permittivity": 7.17, "refractive_index_at_589_nm": 2.22, "refractive_index_at_589_nm_by_polarisation": {"at 31° from b": 2.2, "at 14° from c": 2.05, "at 48° from a": 2.48}, "birefringence_at_long_wavelengths": 0.444, "birefringence_at_589_nm": 0.425, "abbe_number": null, "onset_of_direct_absorption_at_1_per_μm_eV": 0.72, "onset_above_band_gap_eV": 0.09, "onset_of_direct_absorption_at_10_per_μm_eV": 0.85, "direct_absorption_at_589_nm_per_μm": 15, "efficiency_of_an_ideal_solar_cell_0.5_μm_thick_by_direct_absorption_percent": 18.4}, "ground_state": {"method": "r²SCAN+rVV10", "program": "dft", "energy_above_hull_meV_per_atom": 29, "magnetic_order": "none"}, "notes_on_the_results": {"notes": ["The shift to HSE06's gap, of 0.44 eV, is probably set by d or f levels. It would then be false for the other transitions, and this spectrum far from the real one.", "Every transition is moved up by 0.44 eV, which makes the least direct gap 0.72 eV, as in HSE06. The band gap in HSE06 is 0.63 eV, and without phonons nothing is absorbed between the two.", "The transition across r²SCAN+rVV10's least direct gap, at a point near k = (−0.02, 0.38, 0.15), is weak: its Kane energy 2|p|²/m is 0.02 eV, as a mean over polarisations. No transition at that point up to 3.0 eV higher has a mean Kane energy of 1 eV.", "The polarisations' onsets lie close together: their spread, from where one reaches 1 per μm to where all do, is 0.06 eV.", "Up to 8 eV, the mean ε₂, smoothed by 0.1 eV, has peaks of 4.9 at 0.9 eV, 2.8 at 2.1 eV, 4.6 at 3.5 eV and 6.0 at 4.6 eV.", "Light of 589 nm lies above the direct gap, so the index there is the real part of a complex one, which we haven't tested and which can change fast with the wavelength. The mean index rises by 0.0279 from 656 to 486 nm, for an Abbe number of 43.0, which doesn't count, since the crystal absorbs at or near those wavelengths.", "Sunlight (AM1.5G) offers 61.3 mA/cm² above the band gap of 0.63 eV, of which a film 500 nm thick on a mirror, with no reflection at its front, absorbs 55.7 by direct transitions. With only the radiative loss of a perfect absorber with that gap, a film's efficiency would be 18.4%. That is as uncertain as the absorption near the edge.", "The shift exceeds the gap that it corrects, so the strength of the absorption near the edge is uncertain. If p, d or f levels of Os form a band edge, spin–orbit coupling mixes them, which can brighten a weak or forbidden transition, though not one that parity forbids. r²SCAN+rVV10 misplaces the f levels of La, so the transitions from or to them are unreliable.", "Where absorption is strong near so narrow a direct gap, a small error in that gap changes the index greatly, even at long wavelengths. So the index, the permittivity and any birefringence may be far off.", "The remaining notes are on the crystal's structure and ground state.", "The crystal's relaxation moved far from the starting structure.", "Started from a learned potential's guess instead, DFT relaxes the crystal into another form, with space group P-1 and 29.43 Å³ per atom, which is 14 meV per atom lower, and which the energy above the hull doesn't count.", "In r²SCAN+rVV10, a gap as narrow as this crystal's is often half the real one, or less."], "on_the_method": {"known_error": "In our test on pyrite, in which so large a shift was set by d levels, this method put the edge of absorption over 1 eV too high."}}, "run_times": {"this_property": ["HSE06 single point with band energies, 2 runs (17 atoms, 36 k-points): 32 s (bands at 14 k-points) and 33 s (bands at 9 k-points) on 32 vCPUs (Intel Xeon).", "HSE06 single point (17 atoms, 36 k-points): 44 s on 32 vCPUs (Intel Xeon).", "r²SCAN+rVV10 single point with independent-particle optics (17 atoms, 80 k-points, 241 bands, k·p interpolation between the k-points): 2.8 min on 16 vCPUs (Intel Xeon).", "r²SCAN+rVV10 single point with independent-particle optics (17 atoms, 80 k-points, 1 k-point for the optics, 100 empty bands): 47 s on 16 vCPUs (Intel Xeon).", "Together these used 1.9 vCPU-hours."]}}